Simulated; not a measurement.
{"material": "amorphous Ti₅₀Ta₃₀Zr₂₀ oxide", "nominal_atomic_percent": {"O": 68.25, "Ta": 9.52, "Ti": 15.87, "Zr": 6.35}, "how_its_cells_were_made": "The learned potential PET-MAD-S 1.6 cooled 6 melts of about 101 atoms (starting temperature 3600 to 4300 K) at 79 to 94 K/ps, with its pressure corrected to DFT's, to 45% of their starting temperature, and then to 300 K in a few ps. VASP, in r²SCAN+rVV10 without spin, then relaxed each glass's atoms and volume at 0 K. Springs kept the hot anions from pairing. So fast a quench leaves more disorder than a real glass has, and the composition may really crystallise or unmix.", "cell": "Number 3 of 6. One cell's values scatter about the glass's.", "atoms_in_the_cell": {"O": 69, "Ta": 10, "Ti": 16, "Zr": 6}, "structure": {"method": "A learned potential's quench, last relaxed in r²SCAN+rVV10 by our DFT code.", "cubic_cell_side_angstrom": 10.789, "positions_angstrom": {"O": [[6.79, 8.45, 4.89], [0.17, 5.53, 3.64], [1.6, 3.51, 10.26], [4.88, 6.13, 9.24], [2.93, 6.95, 0.71], [4.07, 2.18, 9.54], [9.14, 7.55, 3.2], [9.12, 1.07, 6.89], [2.81, 7.24, 8.48], [9.15, 10.7, 2.8], [0.49, 9.04, 2.24], [0.28, 0.89, 1.08], [7.76, 5.89, 10.33], [1.97, 7.18, 3.17], [6.43, 3.74, 9.7], [0.37, 3.42, 2.33], [5.45, 8.77, 9.41], [9.54, 7.32, 8.82], [0.7, 2.08, 6.86], [8.54, 5.08, 2.29], [9.51, 9.23, 5.3], [6.59, 5.97, 4.8], [0.62, 7.46, 6.39], [4.63, 2.05, 2.01], [9.52, 4.14, 10.7], [1.67, 3.68, 4.86], [0.09, 9.27, 10.47], [0.33, 5.53, 9.01], [1.51, 0.88, 9.24], [8.93, 6.63, 6.15], [8.81, 2.57, 2.09], [0.5, 0.04, 4.95], [5.54, 4.91, 7.09], [4.32, 6.17, 3.22], [10.78, 4.63, 6.74], [7.12, 2.6, 6.32], [2.99, 1.41, 5.95], [4.89, 7.71, 6.69], [7.92, 9.68, 0.12], [7.28, 1.85, 0.35], [2.94, 4.11, 2.35], [5.82, 4.63, 1.35], [2.4, 9.36, 5.89], [6.21, 10.21, 2.31], [2.24, 1.42, 3.28], [4.58, 4.02, 4.64], [10.72, 9.92, 7.75], [2.99, 9.59, 2.16], [10.19, 2.85, 8.64], [4.65, 8.54, 3.86], [7.77, 9.74, 7.78], [10.62, 6.6, 0.84], [6.47, 1.19, 8.36], [3.79, 10.55, 8.07], [5.16, 0.22, 10.66], [9.46, 0.56, 9.69], [3.38, 6.18, 5.61], [2.8, 9.4, 10.32], [2.66, 4.47, 7.78], [5.05, 8.14, 0.99], [4.51, 0.24, 4.26], [10.07, 2.2, 4.59], [7.06, 7.17, 8.0], [8.56, 4.23, 4.97], [7.52, 0.33, 4.85], [5.71, 10.24, 6.33], [6.6, 3.27, 3.54], [2.71, 0.83, 0.79], [8.27, 4.65, 7.8]], "Ta": [[0.07, 7.19, 2.55], [3.8, 7.72, 10.05], [1.31, 10.03, 0.85], [6.47, 4.08, 5.25], [3.79, 5.89, 7.5], [4.89, 3.78, 2.67], [6.79, 5.38, 8.69], [3.76, 10.55, 6.22], [1.32, 1.9, 5.08], [9.58, 3.95, 3.29]], "Ti": [[6.1, 9.62, 0.5], [10.32, 6.32, 7.29], [8.46, 7.73, 4.88], [3.68, 7.74, 2.33], [9.41, 0.28, 4.47], [5.11, 7.08, 4.88], [10.7, 1.05, 8.4], [7.31, 0.66, 6.83], [9.69, 5.83, 10.24], [3.65, 0.54, 2.59], [0.52, 9.27, 6.17], [6.17, 8.68, 7.72], [3.3, 0.57, 9.66], [1.02, 3.9, 8.59], [5.88, 1.93, 9.83], [6.11, 10.04, 4.11]], "Zr": [[1.75, 2.69, 1.26], [9.24, 9.26, 9.26], [9.32, 3.18, 6.66], [2.41, 5.31, 4.0], [7.69, 3.93, 0.77], [8.96, 0.81, 0.97]]}}, "density": {"method": "The volume that VASP's r²SCAN+rVV10 gave after the learned potential's quench.", "known_error": "It was 4% from the measured density (root mean square) in 45 oxide glasses and dense films.", "g_per_cm3": 5.59}, "thermal_conductivity": {"method": "Calculated by the harmonic theory of Allen and Feldman, in r²SCAN+rVV10 without spin, by our plane-wave PAW DFT code. That relaxed the cell's atoms again at its volume, to 0.003 eV/Å, and found its force constants by perturbation theory, at 500 eV and Γ. They were interpolated to 4×4×4 wavevectors, with the long-ranged forces of the Born charges. A mode's diffusivity sums its couplings to the others by the heat flux, and we gave that sum's delta function a Gaussian's standard deviation of 1.2 meV, which is four spacings of the lower half of the modes. The modes have Bose–Einstein statistics, and the structure is frozen at every temperature. Anharmonicity, the long free paths of sound waves, any electrons' heat and a film's interfaces are left out.", "known_error": "It usually reads low, and it failed its check on films. For about 55 bulk oxide glasses at room temperature, it gave a median 0.8 of the measured value, and 0.65 to 1.1 for eight in ten. About a quarter of those were measured as diffusivities, which we multiplied by our own heat capacities. For 19 oxide and nitride films the median was 0.8 too, but that range was 0.5 to 1.6, and it predicted the changes between one laboratory's films no better than assuming none. In–Zn and In–Ga–Zn oxides read 0.45 to 0.75, and no oxide of Hf or Zr could be checked. Other temperatures are nearly unchecked, and the cold values can be much lower still, as Si₃N₄'s was at 100 K.", "at_300_k_w_per_m_k": 0.899, "along_x_y_and_z_at_300_k_w_per_m_k": [0.868, 0.895, 0.935], "by_temperature_w_per_m_k": {"100 K": 0.408, "150 K": 0.589, "200 K": 0.725, "250 K": 0.826, "300 K": 0.899, "400 K": 0.995, "500 K": 1.05, "600 K": 1.08}}, "dielectric_response": {"method": "Perturbation theory in r²SCAN+rVV10 by our DFT code, on a shifted 2×2×2 mesh, with the ions' part from the harmonic modes at Γ. One soft mode can dominate that part in a cell.", "known_error": "These weren't themselves checked against measurements. In 356 oxide cells both constants were a median 2% above those of a method in VASP, whose static constant erred by about 25% against measured oxides. That one was 1.6 to 1.8 times too high for five of nine films with much La or Zr, and only 0.4 to 0.6 of the four highest measured constants, those of Nb₂O₅, SrTa₂O₆, LaLuO₃ and a bismuth borate.", "electronic_dielectric_constant": 4.92, "static_dielectric_constant": 25.1, "mean_born_charges_e": {"O": -2.6, "Ta": 6.19, "Ti": 5.26, "Zr": 5.57}}, "run_times": ["r²SCAN+rVV10 relaxation, perturbation theory with a field and Allen–Feldman sums in our DFT code (101 atoms): 530 s on 16 vCPUs (AMD EPYC)."]}